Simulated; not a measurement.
{"formula": "NiSb2O6", "space_group": "P4_2/mnm", "property": "electric field gradients and quadrupole couplings", "method": {"name": "r²SCAN+U (U = 2.4 eV on Ni)", "program": "our DFT code", "known_error": "In our tests on 74 crystals, none a known magnet or with a U, 83 quadrupole couplings lay typically 10% from the measured ones, but small ones can be far off, and in four salts with nearly degenerate d orbitals Fe's Mössbauer splittings were mostly 1.6 to 3 times too large."}, "notes": ["The gradients are for atoms at rest. Vzz is the tensor's principal value of largest size. A coupling is the size of eQVzz/h, for the isotope's tabulated quadrupole moment Q (Stone, IAEA, INDC(NDS)-0833, 2021). A site's number counts its element's sites in the structure's order.", "Spin–orbit coupling is left out, which can move the gradients at and beside Sb. In our tests it moved some heavy elements' by next to nothing, and Bi's in Bi₂Se₃ by over half.", "The gradient at Ni is less sure than the known error says. In our repeats of gradients over 0.3 × 10²¹ V/m² that passed our other checks, our DFT code's and VASP's sizes differed by over a quarter at 17 of 48 sites of Ni and 12 of 44 of Ir, against 4% of all others.", "The gradients are those of the magnetic state, whose order, uneven filling of the orbitals or slight distortion can give a site a gradient or an asymmetry that the structure's symmetry forbids. Where it makes a site's atoms differ, the largest is given. An NQR line leaves out the hyperfine field of that order, which would split it.", "The remaining notes are on the crystal's structure and ground state.", "In our tests on oxides of divalent Mn or Ni, the gap in r²SCAN with a U was mostly too narrow, by up to 1.8 eV.", "r²SCAN+U can choose the wrong magnetic order, or give one to a crystal that really has none."], "caution": "Some of these results are doubtful; see the notes after them.", "values": {"sites": {"Ni": {"Vzz_1e21_V_per_m2": -1.65, "asymmetry": 0.04, "isotope": "61Ni", "quadrupole_coupling_size_MHz": 6.46, "highest_NQR_line_MHz": 3.23}, "Sb": {"Vzz_1e21_V_per_m2": -4.5, "asymmetry": 0.2, "Vzz_axis": "along c", "isotope": "121Sb", "quadrupole_coupling_size_MHz": 59.0, "highest_NQR_line_MHz": 17.6}, "O1": {"Vzz_1e21_V_per_m2": -11.7, "asymmetry": 0.61, "isotope": "17O", "quadrupole_coupling_size_MHz": 7.27, "highest_NQR_line_MHz": 2.05}, "O2": {"Vzz_1e21_V_per_m2": -11.6, "asymmetry": 0.88, "isotope": "17O", "quadrupole_coupling_size_MHz": 7.21, "highest_NQR_line_MHz": 1.95}}}, "structure": {"cell": {"a": 4.661, "c": 9.255}, "sites": [["Ni", "2a", 0, 0, 0], ["Sb", "4e", 0, 0, 0.3323], ["O", "4f", 0.3097, 0.3097, 0], ["O", "8j", 0.302, 0.302, 0.3284]], "relaxed_in": "r²SCAN+U (U = 2.4 eV on Ni)", "starting_structure": "a calculated one from the Materials Project"}, "ground_state": {"method": "r²SCAN+U", "program": "our DFT code", "energy_above_hull_meV_per_atom": 0, "magnetic_order": "antiferromagnetic"}, "notes_on_the_results": {"notes": ["By Löwdin's projections, Sb's p orbital along the axis of Vzz holds 0.58 electrons, and the two across it 0.58 each on average. These counts move charge from anions to cations, so they compare only between sites with like neighbours, and to about 0.03 electron. So small an imbalance says little about the gradient.", "Where the asymmetry is near 1, Vzz's sign and axis say little."]}, "run_times": {"this_property": ["Our DFT code, r²SCAN+U single point with electric field gradients (36 atoms, 96 k-points, spin-polarised): 66 s on 16 vCPUs (Intel Xeon).", "Our DFT code, r²SCAN+U single point (36 atoms, 96 k-points, spin-polarised): 88 s on 16 vCPUs (AMD EPYC).", "Together these used 41 vCPU-minutes."]}}